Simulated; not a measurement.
{"formula": "Mo3RuBe8", "space_group": "P3m1", "property": "relaxed structure and formation energy", "method": {"name": "r²SCAN", "program": "dft", "known_error": "On alloys and other crystals with few anions or none in our tests, it missed measured formation enthalpies by 0.05 eV per atom and volumes by 1.5% on average. Its competing phases and elements may have used any of our builds. Put on one zero, their energies agreed within 0.13 meV per atom in nine of ten, but about one magnetic run in fifty ended in another state."}, "notes": ["A learned potential took the relaxation's first steps, and DFT finished it. No distortion of lower symmetry was looked for, except any that an order of spins or orbitals brings, so the crystal may be unstable against one.", "The hull is built from a list of measured and predicted phases of these elements, in the same method. Most of those were relaxed by a learned potential and then loosely by DFT, which in a few left the potential's cell as it was.", "In our tests the cohesive energies of 22 transition metals missed by 0.4 eV per atom on average, and a compound carries its elements' errors in proportion.", "The states at the Fermi level are averaged over about 0.1 eV.", "A label such as Mo1 counts that element's sites, in the structure's order.", "The formation energy is relative to bcc Mo, hcp Ru and hcp Be.", "Our list of phases has no other structure of this formula, so none was compared."], "values": {"formation_energy_eV_per_atom": -0.354, "energy_above_hull_meV_per_atom": 5, "cohesive_energy_eV_per_atom": 4.82, "band_gap_eV": 0.0, "states_at_fermi_level_per_eV_per_atom": 0.3, "unenhanced_sommerfeld_coefficient_mJ_per_K2_per_mol_of_atoms": 0.71, "density_g_per_cm3": 6.33, "volume_Å3_per_atom": 10.08, "magnetic_order": "none", "dimensions_of_bonding": 3, "is_polar": true, "nearest_neighbours_Å": {"Be–Be": 2.16, "Mo–Be": 2.55, "Ru–Be": 2.56}, "neighbours": {"Mo1": "12 Be (3 at 2.55 and 9 at 2.58 Å), 1 Mo at 2.70 Å and 3 Ru at 2.70 Å", "Mo2": "12 Be (9 at 2.59 and 3 at 2.60 Å) and 4 Mo at 2.70 Å", "Mo3": "12 Be (3 at 2.58, 6 at 2.59 and 3 at 2.60 Å), 1 Ru at 2.68 Å and 3 Mo at 2.70 Å", "Ru": "12 Be (6 at 2.56, 3 at 2.58 and 3 at 2.59 Å) and 4 Mo (1 at 2.68 and 3 at 2.70 Å)", "Be1": "6 Be (3 at 2.21 and 3 at 2.26 Å) and 6 Mo (3 at 2.58 and 3 at 2.59 Å) [icosahedron]", "Be2": "6 Be at 2.20 Å, 3 Mo at 2.58 Å and 3 Ru at 2.59 Å [icosahedron]", "Be3": "6 Be at 2.17 to 2.26 Å, 1 Ru at 2.58 Å and 5 Mo (2 at 2.58, 2 at 2.59 and 1 at 2.60 Å) [icosahedron]", "Be4": "6 Be at 2.16 to 2.24 Å, 4 Mo (1 at 2.55, 2 at 2.59 and 1 at 2.60 Å) and 2 Ru at 2.56 Å [icosahedron]"}, "lowest_mixture_of_other_formulas": [{"formula": "MoBe2", "space_group": "P6_3/mmc", "share_of_atoms": 0.75, "formation_energy_eV_per_atom": -0.334, "structure_is_from": "the Materials Project"}, {"formula": "RuBe2", "space_group": "P-62m", "share_of_atoms": 0.25, "formation_energy_eV_per_atom": -0.432, "structure_is_from": "our own calculations"}], "energy_above_that_mixture_meV_per_atom": 5}, "structure": {"cell": {"a": 4.403, "c": 7.206}, "sites": [["Mo", "1a", 0, 0, 0], ["Mo", "1a", 0, 0, 0.3743], ["Mo", "1b", "1/3", "2/3", 0.5016], ["Ru", "1b", "1/3", "2/3", 0.8736], ["Be", "1c", "2/3", "1/3", 0.4431], ["Be", "1c", "2/3", "1/3", 0.9392], ["Be", "3d", 0.4975, 0.5025, 0.1861], ["Be", "3d", 0.8362, 0.1638, 0.6913]], "relaxed_in": "r²SCAN", "before_relaxation": {"source": "a guess, made by putting other elements into another crystal's structure, and relaxing or resizing it with learned potentials", "space_group": "P3m1", "cell": {"a": 4.404, "c": 7.196}, "sites": [["Mo", "1a", 0, 0, 0], ["Mo", "1a", 0, 0, 0.372], ["Mo", "1b", "1/3", "2/3", 0.4981], ["Ru", "1b", "1/3", "2/3", 0.874], ["Be", "1c", "2/3", "1/3", 0.4425], ["Be", "1c", "2/3", "1/3", 0.9372], ["Be", "3d", 0.4974, 0.5026, 0.1841], ["Be", "3d", 0.8361, 0.1639, 0.6896]]}}, "notes_on_the_results": {"notes": ["The relaxed crystal is itself among the listed phases, one built by analogy with a form of Nb₃RuBe₈.", "No lower state came from starting with parallel or opposed spins."]}, "run_times": {"relaxation_and_ground_state": ["The learned potential PET-MAD, first guess at the structure, which DFT may not use (12 atoms): 14 s on 4 vCPUs (AMD EPYC).", "r²SCAN single point, 8 runs (12 atoms): from 4 s (100 k-points, spin-polarised) to 11 s (847 k-points) on 4 vCPUs (AMD EPYC), summing to 59 s.", "r²SCAN single point, 4 runs (24 atoms, spin-polarised, light settings): from 6 s (192 k-points) to 17 s (160 k-points) on 16 vCPUs (AMD EPYC), summing to 41 s.", "r²SCAN relaxation (12 atoms, 450 k-points, 6 steps): 6 s on 16 vCPUs (AMD EPYC).", "r²SCAN single point with band energies (12 atoms, 450 k-points, bands at 237 k-points): 7 s on 16 vCPUs (AMD EPYC).", "Together these used 19 vCPU-minutes."]}}